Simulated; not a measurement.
{"formula": "Ni5GaP", "space_group": "P4/mmm", "property": "optical response and colour of a metal", "method": {"name": "r²SCAN", "program": "dft", "known_error": "In our tests on 21 metals, its reflectance near 633 nm missed the measured one by 4 percentage points in the median, but by 19 to 28 in copper, TiN and AuAl₂, and in an earlier test by 38 in VN."}, "notes": ["The spectrum is that of independent particles, without local fields or spin–orbit coupling. The free electrons' damping isn't calculated, but taken as 0.1 eV. The transitions between bands are smeared by 0.1 eV, and their lifetimes, which would smooth peaks and dips, are left out.", "A reflectance is a flat surface's at normal incidence, and the colour is that of its mirror reflection in daylight. They and ε are means over polarisations. The film is free-standing and has that mean ε, and the sunlight is AM1.5G. The sphere is far smaller than the wavelength, and a value for a range is a mean over photon energy.", "The lowest plasmon is taken as the first energy at which ε₁ rises through zero with an ε₂ under 2, or under 5 if that zero is sharp. The strongest peak of energy loss can lie far higher. Over 8 eV ε₁ often grazes zero, so the plasmon can be many eV wide, and another zero could have counted. Its energy hasn't been tested against measurement."], "values": {"unscreened_plasma_energy_of_free_electrons_eV": 2.84, "least_unscreened_plasma_energy_over_polarisations_eV": 2.66, "polarisation_of_plasmon_and_onset": "along c", "lowest_plasmon_eV": 18.96, "interband_onset_eV": null, "reflectance_percent": {"450 nm": 55, "550 nm": 61, "633 nm": 63, "650 nm": 64}, "permittivity_at_633_nm": {"ε1": -8.0, "ε2": 20}, "interband_ε2": {"0.5 eV": 26, "0.75 eV": 49, "1 eV": 93, "1.25 eV": 55, "1.5 eV": 41, "2 eV": 20, "3 eV": 10, "5 eV": 6.4}, "plasmonic_quality_−ε1/ε2_at_633_nm": 0.39, "colour_CIELAB": {"L*": 82, "a*": -1, "b*": 5, "C*": 5}, "sunlight_absorbed_by_an_opaque_piece_percent": 35, "daylight_through_a_10_nm_film_percent": 23, "width_of_hyperbolic_range_eV": 0.0, "absorption_of_a_small_sphere_in_water_um2_per_um3": {"400 to 700 nm": 18, "700 to 1350 nm": 3.0}, "mean_interband_ε2_from_800_to_2500_nm": 57}, "structure": {"cell": {"a": 3.576, "c": 6.159}, "sites": [["Ni", "1a", 0, 0, 0], ["Ni", "4i", 0, 0.5, 0.2882], ["Ga", "1c", 0.5, 0.5, 0], ["P", "1b", 0, 0, 0.5]], "relaxed_in": "r²SCAN", "starting_structure": "a calculated one, made by putting other elements into a structure from the Materials Project or the Crystallography Open Database and relaxing it with the learned potential PET-OMat"}, "ground_state": {"method": "r²SCAN", "program": "dft", "energy_above_hull_meV_per_atom": 0, "magnetic_order": "none"}, "notes_on_the_results": {"notes": ["The free electrons' plasma energy is 2.84 eV (2.7 across c and 3.2 along c). The plasmon is given for light polarised along c, where the crystal conducts best. That polarisation's ε₁ first rises through zero at 0.37 eV, but with an ε₂ of 27 that is too damped to count as a plasmon. The lowest zero that is sharp, or has little loss, is the plasmon at 18.96 eV.", "Up to 8 eV, the mean ε₂ of the transitions between bands has a local peak of 97 at 1.0 eV. For light polarised along c, the ε₂ of the transitions between bands is already over 1 at 0.3 eV, the lowest energy that is looked at, so no onset is given. A clear window, in which it stays under 1 just above the plasmon, is looked for only where the plasmon lies under 5 eV.", "At 633 nm, depending on the polarisation, it reflects 64% across c and 60% along c, a contrast of 5 points by the unrounded values.", "The absorption of a small sphere of it in water has no strong, clear peak between 0.5 and 5 eV, but rises to 61 μm² per μm³ by 5 eV. The sphere's plasmon needs ε₁ near −3.5 and a small ε₂.", "From 7.49 eV to 8 eV, the highest that is looked at, ε₁ is negative for one polarisation and positive for another, and that is the widest of several such stretches. But to count as hyperbolic it has to be larger in size than ε₂ in both, and no such range is 0.05 eV wide. Within that stretch it comes nearest at 7.88 eV, where ε is −0.64 + 5.0i across c and 0.69 + 5.3i along c."]}, "run_times": {"this_property": ["r²SCAN single point with independent-particle optics (7 atoms, 720 k-points, 52 empty bands, k·p interpolation between the k-points): 18 min on 4 vCPUs (AMD EPYC)."]}}